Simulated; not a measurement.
{"formula": "GdNiIn2", "space_group": "Cmcm", "property": "plasma frequency and Fermi velocity", "method": {"name": "r²SCAN", "program": "The DFT code and BoltzTraP2 26.3.1", "known_error": "In our tests on 28 metals, its plasma frequencies missed the measured ones by 13% in the median and were mostly too high, most of all in the magnets Fe and FeSn, at 1.7 and 2.6 times the measured."}, "notes": ["BoltzTraP2 interpolated the bands from 4060 irreducible k-points. The sums over the Fermi surface are at 300 K, without spin–orbit coupling. The plasma frequency is Drude's, unscreened. All electrons are taken to have one mean free path λ, which isn't calculated. Correlations that make electrons heavier are left out.", "These are the figures of the magnetic order that is given, and can change much with that order.", "The remaining notes are on the crystal's structure and ground state.", "r²SCAN can choose the wrong magnetic order in a metal."], "values": {"plasma_frequency_eV": 3.68, "rms_fermi_velocity_1e5_m_per_s": 5.03, "resistivity_times_mean_free_path_1e-16_ohm_m2": 19.5, "lowest_plasma_frequency_eV": 3.5, "highest_plasma_frequency_eV": 3.97, "resistivity_times_mean_free_path_along_best_axis_1e-16_ohm_m2": 17.2, "resistivity_times_mean_free_path_along_worst_axis_1e-16_ohm_m2": 21.2, "spin_polarisation_of_current_percent": -16}, "structure": {"cell": {"a": 4.352, "b": 10.448, "c": 7.348}, "sites": [["Gd", "4c", 0, 0.0662, 0.25], ["Ni", "4c", 0, 0.7873, 0.25], ["In", "8f", 0, 0.3543, 0.0504]], "relaxed_in": "r²SCAN", "starting_structure": "a calculated one from the Open Quantum Materials Database"}, "ground_state": {"method": "r²SCAN", "program": "dft", "energy_above_hull_meV_per_atom": 0, "magnetic_order": "ferromagnetic"}, "notes_on_the_results": {"notes": ["The plasma frequency is 3.97 eV along a, 3.57 along b and 3.50 along c, with a root mean square of 3.68.", "The resistivity times λ is 17.2 × 10⁻¹⁶ Ω m² along a, 20.8 along b and 21.2 along c, with a harmonic mean of 19.5.", "The mean plasma frequency is 2.39 eV for the majority spin and 2.80 eV for the minority spin, which add in squares. In these sums the two spins have 0.15 and 0.28 states per eV and atom, with root-mean-square velocities of 5.61 and 4.70 × 10⁵ m/s. With one relaxation time, the current's spin polarisation is 16%, in favour of the minority spin."]}, "run_times": {"this_property": ["r²SCAN single point with band energies, 18 runs (8 atoms, 768 k-points, spin-polarised): from 28 s (bands at 90 k-points) to 49 s (bands at 491 k-points) on 16 vCPUs (AMD EPYC), summing to 12 min.", "BoltzTraP2, band interpolation and Boltzmann transport, 4 runs (8 atoms): from 6 s (11 bands, 90 irreducible k-points) to 20 s (12 bands, 1,475 irreducible k-points) on 4 vCPUs (AMD EPYC), summing to 42 s.", "BoltzTraP2, band interpolation and Boltzmann transport (8 atoms, 12 bands, 4,060 irreducible k-points): 45 s on 32 vCPUs (AMD EPYC).", "Together these used 3.6 vCPU-hours."]}}